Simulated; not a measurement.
{"formula": "FeSn", "space_group": "P6/mmm", "property": "surface energy and work function", "of": {"face": "(0 0 0 1)", "termination": "half a plane of Sn, with Fe3Sn at 2.26 Å beneath it as cut"}, "method": {"name": "r²SCAN on a slab", "program": "dft", "known_error": "In our r²SCAN tests on four faces of Fe and Ni, work functions were 0.25 to 1.0 eV too low, and Fe's mean surface energy matched measurement; other magnets' are untested."}, "notes": ["The slab was started in the crystal's magnetic order, and no other was tried at the face.", "The surface stress is rough: in our test on one face of a metal, it went from 0.8 to 1.9 N/m with the mesh and the thickness.", "The moments are sizes, for each element's outermost atoms, however deep those lie. Each is within a sphere whose radius is about 0.4 of its atom's shortest bond, so a change in that bond at the face changes the value by that alone.", "The cut leaves half of one plane on each side, and a face that ends in a whole plane can have very different values.", "The cut breaks 24.6 Fe–Sn (2.73 Å) and 4.1 Sn–Sn (3.07 Å) bonds per nm², for the two new faces together.", "The slab is bare and stoichiometric. A learned potential (PET-OMat) chose its cut and starting positions, from which r²SCAN relaxed it. A reconstruction may have been missed, and no other thickness was tried.", "The values leave out spin–orbit coupling.", "The remaining notes are on the crystal's structure and ground state.", "r²SCAN puts the magnetic metals Cr, Fe and Co too low in energy beside many of their compounds, so one that has been made can seem unstable, most of all where that element is among its competing phases. r²SCAN puts grey tin, the reference for Sn, about 0.1 eV per atom too far below white tin, the metal (against the real difference in Mehl et al., arXiv:2010.07168). So a metal's formation energy can be about 0.1 eV too high for each Sn atom, as our fit to measured intermetallics also finds, with a wide scatter. That changes its energy above the hull only where elemental Sn is a competing phase.", "r²SCAN can give a metal moments that are too large, or that the real one lacks, and can choose the wrong order."], "structure": {"cell": {"a": 5.31, "c": 4.515}, "sites": [["Fe", "3f", 0.5, 0, 0], ["Sn", "1a", 0, 0, 0], ["Sn", "2d", "1/3", "2/3", 0.5]], "relaxed_in": "r²SCAN", "starting_structure": "a measured one from the Crystallography Open Database", "slab": {"atoms": 36, "thickness_A": 13.5, "surface_cell": {"a": 5.31, "b": 9.2, "gamma": 90.0}}}, "values": {"surface_energy_J_per_m2": 1.04, "work_function_eV": 4.68, "tensile_surface_stress_averaged_over_directions_N_per_m": 2.4, "outer_atoms_move_out_from_slab_middle_A": {"Sn": 0.02}, "moment_within_spheres_of_topmost_atoms_μB": {"Fe": 2.74}, "their_moment_within_spheres_in_the_crystal_μB": {"Fe": 2.6}}, "measured": ["Measured on FeSn (hexagonal kagome (alternating Fe3Sn and Sn2 layers), P6/mmm): work function 4.1 eV (film, (0001) face, secondary electron cut-off photoemission)."], "ground_state": {"method": "r²SCAN", "program": "dft", "energy_above_hull_meV_per_atom": 69, "magnetic_order": "ferromagnetic"}, "notes_on_the_results": {"notes": ["Another cut of this face gives 1.02 J/m², as the mean of its two sides."]}, "run_times": {"this_property": ["The learned potential PET-OMat, first guess at the structure, which DFT may not use (6 atoms): 8 s on 4 vCPUs (Intel Xeon).", "The learned potential PET-OMat, screening and relaxations of candidate slabs, 3 runs (at most 96 atoms): from 31 s (1 face) to 2.2 min (12 faces) on 16 vCPUs, summing to 3.4 min.", "r²SCAN relaxation in a fixed cell, 6 runs (spin-polarised, cell with vacuum): from 94 s (18 atoms, 49 k-points, 3 steps) to 29 min (48 atoms, 21 k-points, 10 steps) on 16 vCPUs, summing to 67 min.", "r²SCAN single point, 10 runs (spin-polarised): from 69 s (6 atoms, 2,541 k-points) to 17 min (48 atoms, 55 k-points, cell with vacuum) on 16 vCPUs, summing to 54 min.", "r²SCAN single point, 2 runs (6 atoms, spin-polarised): 72 s (1,815 k-points) and 4.4 min (1,980 k-points) on 4 vCPUs (AMD EPYC).", "Together these used 33 vCPU-hours.", "These runs were for 6 cuts of its faces together."]}}